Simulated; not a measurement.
{"film": "amorphous In–Ga–Zn oxide (In:Ga:Zn = 2:2:1)", "defect": "one added H", "method": "Plane-wave PAW DFT in VASP 6.6.1, with the potentials In_d, Ga_d_GW, Zn, O and H, at 450 eV, in a periodic amorphous cell of about 72 metal atoms, made self-consistent at the one k-point (¼, ¼, ¼). Each run begins with a rough one in PBEsol, which in a charged cell gives a BRMIX warning, as it starts from neutral atoms. Every run is a single point at a structure that r²SCAN relaxed in our DFT code, in a cell that a learned potential had quenched. A defect's structure is a minimum from a search about one site. It needn't be the lowest there, nor its charge the stable one. The cell has one defect for about 100 O, and a uniform background cancels any charge. Its O are matched to the perfect film's by the least movement, which also names any vacant site, and a distance from the defect is from the nearest of that site and its H. r²SCAN and LAK are meta-GGAs, and HSE06 is a screened hybrid. A quadrupole coupling, as NMR sees it, is C_Q = eQV_zz/h, where V_zz is the largest principal value in size of the electric field gradient at the nucleus, with the atoms at rest and no spin. η is that tensor's asymmetry, from 0 to 1, and near 1 the sign of C_Q means little. Q is 2.85783 for ²H, −25.58 for ¹⁷O, 772 for ¹¹⁵In, 107 for ⁷¹Ga and 122 for ⁶⁷Zn, in mb (Pyykkö, Mol. Phys. 116, 1328, 2018), the last good to 8%. The cores are frozen, so their polarisation is left out. The atoms described are any H, any hydroxyl's O, the nearest metal to any H on metal and, where electrons are trapped, the nearby metal or pair of metals whose spheres gain most s electrons in r²SCAN. Beside an H, those must also match the metals that hold the electrons in our DFT code. If that leaves no O or no metal, the most changed one is added, which is that within 4 Å whose 1s level the defect moves most, up or down. In, Ga and Zn count as bonded to O within 2.65, 2.35 and 2.5 Å, and to H within 2.45, 2.2 and 2.25, and H to O within 1.3.", "film's_making": "The film is modelled by 8 cubic, periodic and stoichiometric cells of 168 atoms, with no surface and no hydrogen of their own. A learned potential cooled each from a melt, at 10 K/ps from 1,900 to 700 K, at no pressure. r²SCAN relaxed the cells to zero pressure, though a cube keeps a shear stress of about 1 GPa, and aged them: it put a vacancy (neutral, and +2) or a proton at each O, or a hydride beside each metal atom, relaxed, undid that and relaxed again, and kept any form that was over 0.04 eV lower with no O–O or metal–metal bond. A wider search can still find lower ones. A sputtered or ALD film isn't made so, and its structure may differ.", "known_errors": "Against PySCF's r²SCAN with all electrons in 11 small molecules, the gradients at In, Ga and Zn were on average 10 to 12% too small with the usual potentials, and 2 to 4% with semicore ones, which free the next s and p shells. With either they were about 4% too small at O, and 3% too large at H. In four cells of amorphous InGaZnO₄, semicore potentials raised In's by 10%, Ga's by 9% and Zn's by 4%. No value here is corrected for that. In five defects' cells with the usual potentials, a cutoff of 600 eV or four k-points moved an element's in r²SCAN by under 1% on average. No larger cell was tried, and no second code has repeated a film.", "lab_check": "Against seven measured couplings of Zn, Ga and O in crystalline oxides and hydroxides, r²SCAN's median miss was 20%, which misses our bar of 15%, LAK's 20% and HSE06's 18%. r²SCAN's were 20 to 26% too small at three Ga, 43% at the one Zn, and up to 17% too large at three O. With semicore potentials, which we tried afterwards, its median miss was 18%. We found none at In or H, or in a film.", "series": "Quadrupole couplings: added H atoms in amorphous In–Ga–Zn oxide (In:Ga:Zn = 2:2:1)", "cell": {"name": "cell 4, site 114", "atoms_with_no_defect": "In28 Ga28 Zn14 O98", "side_Å": 13.07, "film's_density_g/cm³": 5.88}, "charge": "−1", "hydrogen_is": "a hydroxyl", "atoms_within_4_Å_of_the_defect_or_described_below,_by_their_numbers_in_this_cell,_xyz_in_Å": "H 168: 0.00 0.00 0.00; O 104: 0.85 -0.26 0.38; Zn 68: -0.02 -1.69 1.44; O 151: -1.50 -1.76 0.09; O 164: 0.71 1.63 -1.64; In 9: 1.12 2.19 0.53; In 27: 2.13 -0.21 -1.49; Ga 29: -1.12 -1.67 -1.73; Zn 66: -1.33 1.60 -1.70; O 114: 0.55 -1.33 -2.43; O 89: -2.04 2.13 0.04; O 135: -2.02 -0.22 -2.29; O 166: -1.06 -1.01 3.00; O 143: 3.25 1.20 0.08; Zn 57: -3.28 -1.02 0.50; Zn 63: 0.17 0.20 3.82", "about_this_form": ["Its H is bonded as at charge +1, and metals nearby trap the two further electrons. Except in Ga-rich films with no In, such forms nearly always lie over their site's form at +1 in HSE06, even with the Fermi level at the conduction edge.", "The film doesn't go back once this defect is undone, so its changes include a lasting rearrangement."], "nuclei": [{"nucleus": "²H of atom 168", "is": "a hydroxyl's H", "neighbours_(and_how_many_O_each_metal_has)": "nearest O at 0.969 and 2.32 Å; its O has Zn at 1.99 Å (4 O), In at 2.26 Å (6 O), In at 2.47 Å (4 O)", "C_Q_MHz": {"r²SCAN": 0.292, "LAK": 0.292, "HSE06": 0.295}, "η": {"r²SCAN": 0.04, "LAK": 0.04, "HSE06": 0.03}}, {"nucleus": "¹⁷O of atom 104", "is": "a hydroxyl's O", "neighbours_(and_how_many_O_each_metal_has)": "Zn at 1.99 Å (4 O), In at 2.26 Å (6 O), In at 2.47 Å (4 O); H at 0.969 Å", "from_the_defect_Å": 0.97, "in_the_perfect_film": "Zn at 1.91 Å (4 O), In at 2.08 Å (5 O), In at 2.09 Å (5 O)", "moved_from_there_Å": 0.23, "in_the_perfect_film_in_r²SCAN": {"C_Q_MHz": 5.88, "η": 0.33}, "C_Q_MHz": {"r²SCAN": -6.25, "LAK": -6.67, "HSE06": -6.23}, "η": {"r²SCAN": 0.54, "LAK": 0.47, "HSE06": 0.57}}, {"nucleus": "¹¹⁵In of atom 9", "is": "a metal with a share of the trapped electrons", "neighbours": "O at 2.19, 2.28, 2.39 and 2.47 Å; nearest metal In at 2.80 Å", "from_the_defect_Å": 2.52, "in_the_perfect_film": "O at 2.02, 2.08, 2.15, 2.17 and 2.27 Å; nearest metal Ga at 3.02 Å", "moved_from_there_Å": 0.39, "s_electrons_gained_in_r²SCAN": 0.25, "in_the_perfect_film_in_r²SCAN": {"C_Q_MHz": 286, "η": 0.53}, "C_Q_MHz": {"r²SCAN": 279, "LAK": 278, "HSE06": 293}, "η": {"r²SCAN": 0.89, "LAK": 0.96, "HSE06": 0.91}}], "other_atoms_within_4_Å": {"columns": "the atom (and its neighbours), its distance from the defect in Å, C_Q in MHz in the perfect film in r²SCAN, the same here in r²SCAN, LAK and HSE06, and η here in r²SCAN", "rows": ["Zn 68 (4 O) 2.22 -20.5 -22.8 -22.7 -23.7 0.45", "O 151 (GaZn3) 2.32 -2.32 -2.02 -1.96 -2.08 0.85", "O 164 (In2GaZn, was InGaZn) 2.41 4.11 2.86 2.66 3.02 0.23", "In 27 (6 O, was 5 O) 2.60 -170 -183 -182 -195 0.31", "Ga 29 (4 O) 2.65 13.5 14.4 14.3 14.8 0.49", "Zn 66 (4 O) 2.69 18.4 17.0 17.4 17.3 0.73", "O 114 (InGa2) 2.83 6.08 6.29 5.91 6.51 0.05", "O 89 (InGaZn) 2.95 4.75 4.40 3.98 4.60 0.10", "O 135 (Ga2Zn) 3.06 4.81 4.91 4.52 5.10 0.60", "O 166 (InGaZn2, was GaZn2) 3.34 4.05 3.56 3.33 3.70 0.80", "O 143 (In2Ga2) 3.46 3.07 3.07 2.86 3.24 0.37", "Zn 57 (4 O) 3.47 -17.6 -17.3 -17.6 -18.1 0.66", "Zn 63 (4 O) 3.82 -24.2 -20.4 -20.5 -21.6 0.26"]}, "run_times": ["r²SCAN ground state, with core levels and field gradients, in VASP, 2 runs (168 to 169 atoms): 670 to 697 s each on 16 vCPUs (AMD EPYC).", "LAK ground state, with core levels and field gradients, in VASP (169 atoms): 893 s on 16 vCPUs (Intel Xeon).", "HSE06 ground state, with core levels and field gradients, in VASP (169 atoms): 2,358 s on 16 vCPUs (AMD EPYC)."]}